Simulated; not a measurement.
{"series": "dissociative adsorption, as the site's atoms change (reaction: AsH₂C(CH₃)₃(g) → AsHC(CH₃)₃* + H*; crystal: Ge; face: (001)-2×1; cover of the other sites: none; site: the two atoms of one dimer)", "what_changes": "the site's atoms", "about": "These values are gathered from the members' own records, and the series may have further members that aren't given here. A pair of members is compared in the methods that have both. The methods disagree on it if two put it in opposite orders, each by more than any stated margin, and it's otherwise too close to tell if one is within that margin. Signs are counted likewise. A percentage is null where the mean size is within the margin. Agreement between methods doesn't show that they're right.", "quantities": [{"quantity": "the barrier from the lowest earlier minimum on the surface to the saddle, in eV", "methods_and_checks": ["Plane-wave PAW DFT on slabs in the DFT code, with no zero-point terms. A learned potential proposed the structures, r²SCAN+rVV10 converged them, and any other method is a single point on those. This sort of step missed our check against measurements. Against 3 measured activation energies of hydrides' and HCl's sticking on Si(001) and Ge(001), with zero-point terms added and the lowest of our mechanisms for each, r²SCAN+rVV10 was off by 0.33 eV on average (98% of their mean size), and too low in each. On the same structures the error was 0.26 eV (77%) in HSE06-D3(BJ), 0.21 eV (62%) in rev-vdW-DF2, 0.19 eV (57%) in RPBE. An apparent activation energy of sticking is only a rough measure of the saddle's energy from the gas. RPBE has no dispersion term, so can put a state that dispersion binds, as it does a large adsorbed molecule, far too high. The methods' agreement is therefore also counted without it."], "members": [{"member": "at the two atoms of one dimer (bare Ge and bare Ge)", "r²SCAN+rVV10": 0.69, "HSE06-D3(BJ)": 0.81, "rev-vdW-DF2": 0.7, "RPBE": 0.67}, {"member": "at the two atoms of one dimer (bare Ge and bare Sn)", "note": "Its reaction energy is for the product in which AsHC(CH₃)₃ goes to the Sn atom and H to the Ge atom, and its other values are for a path on which AsHC(CH₃)₃ goes to the Ge atom and H to the Sn atom.", "r²SCAN+rVV10": 0.9, "HSE06-D3(BJ)": 1.07, "rev-vdW-DF2": 0.9, "RPBE": 0.89}], "agreement": {"margin": 0.03, "all methods but RPBE": {"on_each_member's_sign": {"agree": 2, "disagree": 0}, "on_each_pair's_order": {"agree": 1, "disagree": 0}}, "all methods": {"on_each_member's_sign": {"agree": 2, "disagree": 0}, "on_each_pair's_order": {"agree": 1, "disagree": 0}}, "HSE06-D3(BJ) against r²SCAN+rVV10": {"on_each_member's_sign": {"agree": 2, "disagree": 0}, "on_each_pair's_order": {"agree": 1, "disagree": 0}, "mean_difference": 0.145, "mean_absolute_difference_as_percent_of_the_mean_size": 18.2, "mean_absolute_difference_in_changes_between_members_as_percent_of_their_mean_size": 23.8}, "rev-vdW-DF2 against r²SCAN+rVV10": {"on_each_member's_sign": {"agree": 2, "disagree": 0}, "on_each_pair's_order": {"agree": 1, "disagree": 0}, "mean_difference": 0.005, "mean_absolute_difference_as_percent_of_the_mean_size": 0.6, "mean_absolute_difference_in_changes_between_members_as_percent_of_their_mean_size": 4.8}, "RPBE against r²SCAN+rVV10": {"on_each_member's_sign": {"agree": 2, "disagree": 0}, "on_each_pair's_order": {"agree": 1, "disagree": 0}, "mean_difference": -0.015, "mean_absolute_difference_as_percent_of_the_mean_size": 1.9, "mean_absolute_difference_in_changes_between_members_as_percent_of_their_mean_size": 4.8}}}, {"quantity": "the largest rise on the whole way from the reactants to the products, any desorption included, in eV", "methods_and_checks": ["Plane-wave PAW DFT on slabs in the DFT code, with no zero-point terms. A learned potential proposed the structures, r²SCAN+rVV10 converged them, and any other method is a single point on those. This sort of step missed our check against measurements. Against 3 measured activation energies of hydrides' and HCl's sticking on Si(001) and Ge(001), with zero-point terms added and the lowest of our mechanisms for each, r²SCAN+rVV10 was off by 0.33 eV on average (98% of their mean size), and too low in each. On the same structures the error was 0.26 eV (77%) in HSE06-D3(BJ), 0.21 eV (62%) in rev-vdW-DF2, 0.19 eV (57%) in RPBE. An apparent activation energy of sticking is only a rough measure of the saddle's energy from the gas. RPBE has no dispersion term, so can put a state that dispersion binds, as it does a large adsorbed molecule, far too high. The methods' agreement is therefore also counted without it."], "members": [{"member": "at the two atoms of one dimer (bare Ge and bare Ge)", "r²SCAN+rVV10": 0.69, "HSE06-D3(BJ)": 0.81, "rev-vdW-DF2": 0.7, "RPBE": 0.67}, {"member": "at the two atoms of one dimer (bare Ge and bare Sn)", "note": "Its reaction energy is for the product in which AsHC(CH₃)₃ goes to the Sn atom and H to the Ge atom, and its other values are for a path on which AsHC(CH₃)₃ goes to the Ge atom and H to the Sn atom.", "r²SCAN+rVV10": 0.9, "HSE06-D3(BJ)": 1.07, "rev-vdW-DF2": 0.9, "RPBE": 0.89}], "agreement": {"margin": 0.03, "all methods but RPBE": {"on_each_member's_sign": {"agree": 2, "disagree": 0}, "on_each_pair's_order": {"agree": 1, "disagree": 0}}, "all methods": {"on_each_member's_sign": {"agree": 2, "disagree": 0}, "on_each_pair's_order": {"agree": 1, "disagree": 0}}, "HSE06-D3(BJ) against r²SCAN+rVV10": {"on_each_member's_sign": {"agree": 2, "disagree": 0}, "on_each_pair's_order": {"agree": 1, "disagree": 0}, "mean_difference": 0.145, "mean_absolute_difference_as_percent_of_the_mean_size": 18.2, "mean_absolute_difference_in_changes_between_members_as_percent_of_their_mean_size": 23.8}, "rev-vdW-DF2 against r²SCAN+rVV10": {"on_each_member's_sign": {"agree": 2, "disagree": 0}, "on_each_pair's_order": {"agree": 1, "disagree": 0}, "mean_difference": 0.005, "mean_absolute_difference_as_percent_of_the_mean_size": 0.6, "mean_absolute_difference_in_changes_between_members_as_percent_of_their_mean_size": 4.8}, "RPBE against r²SCAN+rVV10": {"on_each_member's_sign": {"agree": 2, "disagree": 0}, "on_each_pair's_order": {"agree": 1, "disagree": 0}, "mean_difference": -0.015, "mean_absolute_difference_as_percent_of_the_mean_size": 1.9, "mean_absolute_difference_in_changes_between_members_as_percent_of_their_mean_size": 4.8}}}, {"quantity": "the saddle's energy from the gas, in eV", "methods_and_checks": ["Plane-wave PAW DFT on slabs in the DFT code, with no zero-point terms. A learned potential proposed the structures, r²SCAN+rVV10 converged them, and any other method is a single point on those. This sort of step missed our check against measurements. Against 3 measured activation energies of hydrides' and HCl's sticking on Si(001) and Ge(001), with zero-point terms added and the lowest of our mechanisms for each, r²SCAN+rVV10 was off by 0.33 eV on average (98% of their mean size), and too low in each. On the same structures the error was 0.26 eV (77%) in HSE06-D3(BJ), 0.21 eV (62%) in rev-vdW-DF2, 0.19 eV (57%) in RPBE. An apparent activation energy of sticking is only a rough measure of the saddle's energy from the gas. RPBE has no dispersion term, so can put a state that dispersion binds, as it does a large adsorbed molecule, far too high. The methods' agreement is therefore also counted without it."], "members": [{"member": "at the two atoms of one dimer (bare Ge and bare Ge)", "r²SCAN+rVV10": -0.6, "HSE06-D3(BJ)": -0.68, "rev-vdW-DF2": -0.32, "RPBE": 0.41}, {"member": "at the two atoms of one dimer (bare Ge and bare Sn)", "note": "Its reaction energy is for the product in which AsHC(CH₃)₃ goes to the Sn atom and H to the Ge atom, and its other values are for a path on which AsHC(CH₃)₃ goes to the Ge atom and H to the Sn atom.", "r²SCAN+rVV10": -0.46, "HSE06-D3(BJ)": -0.5, "rev-vdW-DF2": -0.18, "RPBE": 0.59}], "agreement": {"margin": 0.03, "all methods but RPBE": {"on_each_member's_sign": {"agree": 2, "disagree": 0}, "on_each_pair's_order": {"agree": 1, "disagree": 0}}, "all methods": {"on_each_member's_sign": {"agree": 0, "disagree": 2}, "on_each_pair's_order": {"agree": 1, "disagree": 0}}, "HSE06-D3(BJ) against r²SCAN+rVV10": {"on_each_member's_sign": {"agree": 2, "disagree": 0}, "on_each_pair's_order": {"agree": 1, "disagree": 0}, "mean_difference": -0.06, "mean_absolute_difference_as_percent_of_the_mean_size": 11.3, "mean_absolute_difference_in_changes_between_members_as_percent_of_their_mean_size": 28.6}, "rev-vdW-DF2 against r²SCAN+rVV10": {"on_each_member's_sign": {"agree": 2, "disagree": 0}, "on_each_pair's_order": {"agree": 1, "disagree": 0}, "mean_difference": 0.28, "mean_absolute_difference_as_percent_of_the_mean_size": 52.8, "mean_absolute_difference_in_changes_between_members_as_percent_of_their_mean_size": 0.0}, "RPBE against r²SCAN+rVV10": {"on_each_member's_sign": {"agree": 0, "disagree": 2}, "on_each_pair's_order": {"agree": 1, "disagree": 0}, "mean_difference": 1.03, "mean_absolute_difference_as_percent_of_the_mean_size": 194.3, "mean_absolute_difference_in_changes_between_members_as_percent_of_their_mean_size": 28.6}}}, {"quantity": "the adsorption energy, in eV", "methods_and_checks": ["Plane-wave PAW DFT on slabs in the DFT code, with no zero-point terms. A learned potential proposed the structures, r²SCAN+rVV10 converged them, and any other method is a single point on those. This sort of step missed our check against measurements. Against 3 measured activation energies of hydrides' and HCl's sticking on Si(001) and Ge(001), with zero-point terms added and the lowest of our mechanisms for each, r²SCAN+rVV10 was off by 0.33 eV on average (98% of their mean size), and too low in each. On the same structures the error was 0.26 eV (77%) in HSE06-D3(BJ), 0.21 eV (62%) in rev-vdW-DF2, 0.19 eV (57%) in RPBE. An apparent activation energy of sticking is only a rough measure of the saddle's energy from the gas. RPBE has no dispersion term, so can put a state that dispersion binds, as it does a large adsorbed molecule, far too high. The methods' agreement is therefore also counted without it."], "members": [{"member": "at the two atoms of one dimer (bare Ge and bare Ge)", "r²SCAN+rVV10": -1.29, "HSE06-D3(BJ)": -1.5, "rev-vdW-DF2": -1.03, "RPBE": -0.27}, {"member": "at the two atoms of one dimer (bare Ge and bare Sn)", "note": "Its reaction energy is for the product in which AsHC(CH₃)₃ goes to the Sn atom and H to the Ge atom, and its other values are for a path on which AsHC(CH₃)₃ goes to the Ge atom and H to the Sn atom.", "r²SCAN+rVV10": -1.36, "HSE06-D3(BJ)": -1.57, "rev-vdW-DF2": -1.07, "RPBE": -0.29}], "agreement": {"margin": 0.03, "all methods but RPBE": {"on_each_member's_sign": {"agree": 2, "disagree": 0}, "on_each_pair's_order": {"agree": 1, "disagree": 0}}, "all methods": {"on_each_member's_sign": {"agree": 2, "disagree": 0}, "on_each_pair's_order": {"agree": 0, "disagree": 0, "too_close_to_tell": 1}}, "HSE06-D3(BJ) against r²SCAN+rVV10": {"on_each_member's_sign": {"agree": 2, "disagree": 0}, "on_each_pair's_order": {"agree": 1, "disagree": 0}, "mean_difference": -0.21, "mean_absolute_difference_as_percent_of_the_mean_size": 15.8, "mean_absolute_difference_in_changes_between_members_as_percent_of_their_mean_size": 0.0}, "rev-vdW-DF2 against r²SCAN+rVV10": {"on_each_member's_sign": {"agree": 2, "disagree": 0}, "on_each_pair's_order": {"agree": 1, "disagree": 0}, "mean_difference": 0.275, "mean_absolute_difference_as_percent_of_the_mean_size": 20.8, "mean_absolute_difference_in_changes_between_members_as_percent_of_their_mean_size": 42.9}, "RPBE against r²SCAN+rVV10": {"on_each_member's_sign": {"agree": 2, "disagree": 0}, "on_each_pair's_order": {"agree": 0, "disagree": 0, "too_close_to_tell": 1}, "mean_difference": 1.04, "mean_absolute_difference_as_percent_of_the_mean_size": 78.9, "mean_absolute_difference_in_changes_between_members_as_percent_of_their_mean_size": 71.4}}}, {"quantity": "the reaction energy, in eV", "methods_and_checks": ["Plane-wave PAW DFT on slabs in the DFT code, with no zero-point terms. A learned potential proposed the structures, r²SCAN+rVV10 converged them, and any other method is a single point on those. This sort of step missed our check against measurements. Against 3 measured activation energies of hydrides' and HCl's sticking on Si(001) and Ge(001), with zero-point terms added and the lowest of our mechanisms for each, r²SCAN+rVV10 was off by 0.33 eV on average (98% of their mean size), and too low in each. On the same structures the error was 0.26 eV (77%) in HSE06-D3(BJ), 0.21 eV (62%) in rev-vdW-DF2, 0.19 eV (57%) in RPBE. An apparent activation energy of sticking is only a rough measure of the saddle's energy from the gas. RPBE has no dispersion term, so can put a state that dispersion binds, as it does a large adsorbed molecule, far too high. The methods' agreement is therefore also counted without it."], "members": [{"member": "at the two atoms of one dimer (bare Ge and bare Ge)", "r²SCAN+rVV10": -2.03, "HSE06-D3(BJ)": -2.14, "rev-vdW-DF2": -1.61, "RPBE": -0.71}, {"member": "at the two atoms of one dimer (bare Ge and bare Sn)", "note": "Its reaction energy is for the product in which AsHC(CH₃)₃ goes to the Sn atom and H to the Ge atom, and its other values are for a path on which AsHC(CH₃)₃ goes to the Ge atom and H to the Sn atom.", "r²SCAN+rVV10": -1.79, "HSE06-D3(BJ)": -1.91, "rev-vdW-DF2": -1.38, "RPBE": -0.53}], "agreement": {"margin": 0.03, "all methods but RPBE": {"on_each_member's_sign": {"agree": 2, "disagree": 0}, "on_each_pair's_order": {"agree": 1, "disagree": 0}}, "all methods": {"on_each_member's_sign": {"agree": 2, "disagree": 0}, "on_each_pair's_order": {"agree": 1, "disagree": 0}}, "HSE06-D3(BJ) against r²SCAN+rVV10": {"on_each_member's_sign": {"agree": 2, "disagree": 0}, "on_each_pair's_order": {"agree": 1, "disagree": 0}, "mean_difference": -0.115, "mean_absolute_difference_as_percent_of_the_mean_size": 6.0, "mean_absolute_difference_in_changes_between_members_as_percent_of_their_mean_size": 4.2}, "rev-vdW-DF2 against r²SCAN+rVV10": {"on_each_member's_sign": {"agree": 2, "disagree": 0}, "on_each_pair's_order": {"agree": 1, "disagree": 0}, "mean_difference": 0.415, "mean_absolute_difference_as_percent_of_the_mean_size": 21.7, "mean_absolute_difference_in_changes_between_members_as_percent_of_their_mean_size": 4.2}, "RPBE against r²SCAN+rVV10": {"on_each_member's_sign": {"agree": 2, "disagree": 0}, "on_each_pair's_order": {"agree": 1, "disagree": 0}, "mean_difference": 1.29, "mean_absolute_difference_as_percent_of_the_mean_size": 67.5, "mean_absolute_difference_in_changes_between_members_as_percent_of_their_mean_size": 25.0}}}]}